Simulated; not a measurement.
{"material": "amorphous SiO₂/largely crystalline HfO₂ with an oxide layer of 50% Eu and 50% Nb", "family": "dipole layers between amorphous silica and largely crystalline hafnia", "design": {"dopant": "Eu", "codopant": "Nb", "share": 50}, "added_cations_1e14_per_cm2": {"Eu": 3.63, "Nb": 3.63}, "method": "Learned potentials made this structure. NEP89 quenched the two films, and PET-MAD relaxed them, and then, with every mass set to 25 u, melted the middle of the stack at 5000 K, held it at 3200 K for 4.5 ps, cooled it to 1400 K in 9 ps and then to 100 K, and relaxed it. r²SCAN in VASP at 420 eV (PAW, Γ point, dipole correction) then relaxed it for up to 12 steps, towards 0.12 eV/Å. Atoms tagged 0 stayed where the potentials put them, and those tagged 2 moved as one body. A threshold shift is the vacuum step of a blank, which is the same stack with a layer of HfO₂, less this stack's. The learned potential is poor for open 4f shells, so it melted Y in place of Eu, and only the DFT relaxation tells the two apart. There Eu is trivalent, with its 4f electrons held in the core, so their levels are left out of the gap. Our DFT code has no PAW file of Eu, Gd or Yb with 4f in the core, so VASP calculated these cells. The undoped ones are our DFT code's.", "check_against_measurements": "This method missed its check: for six elements, differences between mean shifts were 0.32 V off, where 0.25 was allowed and predicting no change gives 0.44. That supports a large change's direction, and not its size. The other quantities are unchecked. No measured shift was compared for Eu. No measured shift was compared for Nb.", "limits": "There is no silicon channel, gate metal or fixed charge, and the layer was put at the interface by hand. The potentials have no explicit long-range electrostatics. PET-MAD's energies favour large dipoles more than r²SCAN's do, so it probably exaggerates differences between layers. The slab's free faces can set its gap. The melt's height is fixed by an assumed volume for each oxide, which the added thickness mostly repeats.", "note": "This is one small glass. Its step scatters from glass to glass by 0.6 to 1.2 V, depending on the layer, so only the mean of many is a prediction. A state's shares are of its weight inside VASP's PAW spheres, and another division would give other shares.", "zero_of_the_shifts": "The blank only adds HfO₂ to HfO₂, which should shift nothing, yet its vacuum step lies 0.26 ± 0.05 V from that of the stack with no layer, for an unknown cause. So the zero of these shifts is unsure by about that much, and those from the blank were mostly more negative than the measured ones. This layer's mean shift is negative from the blank and positive from the stack with no layer, so the calculation doesn't show which way it moves a threshold.", "threshold_shift_of_all_cells_V": {"mean": -0.213, "standard_error": 0.067, "cells": 127, "mean_from_the_stack_with_no_layer": 0.052}, "r2SCAN": {"vacuum_step_hafnia_less_silica_eV": -1.277, "slab_gap_eV": 3.15, "highest_filled_state_shares": {"O": 0.94, "Si": 0.0, "Hf": 0.06, "Nb": 0.0, "Eu": 0.0}, "lowest_empty_state_shares": {"O": 0.14, "Si": 0.0, "Hf": 0.06, "Nb": 0.78, "Eu": 0.02}, "threshold_shift_V": -0.368, "largest_force_left_eV_per_angstrom": 1.011, "dopants": {"Eu": {"effective_coordination_number": 5.64, "oxygen_bond_angstrom": 2.379, "share_of_its_oxygens_on_Si": 0.25, "share_of_its_oxygens_on_Hf": 0.54}, "Nb": {"effective_coordination_number": 4.52, "oxygen_bond_angstrom": 1.929, "share_of_its_oxygens_on_Si": 0.19, "share_of_its_oxygens_on_Hf": 0.5}}, "Si_O_Si_bridges": 46, "oxygens_on_one_Si": 5, "O_O_bonds": 0}, "structure_from_the_learned_potentials": {"cell_angstrom": [10.5, 10.5, 29.0], "elements": "O Si Si O O Si Si O O Si O O Si O O O O O Si O O O O O O O O O Si O O Si O O O Si Si O O O Si O O O Si O O Si O O Si Si Si O Si O O O O Si O O Si Si Si O Si Si O O O O O O Hf O Hf Hf O O O O Hf Hf O Hf O O O O O O Hf Hf O O Hf Hf O O Hf O O Hf Hf O O O O Hf Hf O O Hf O O Hf O O O O O Hf O O Hf O Hf O Hf O O O O Hf O O O Hf O O O O Hf O Nb Eu Nb O O O O Nb Eu O O O O O O O O Eu O Nb O O Eu", "tags": "011101000001011010001111010101010000000011110111101000111001010111011001112211222121221112221211221122122221111211211122121212111222221211221121111111111111111111111111", "positions_angstrom": [[0.079, 10.281, 7.429], [7.489, 2.9, 11.262], [7.012, 5.676, 10.4], [1.216, 3.546, 9.556], [1.404, 2.57, 7.225], [6.463, 3.333, 8.779], [5.028, 10.358, 6.793], [2.867, 2.865, 5.115], [10.083, 4.404, 7.449], [9.795, 4.608, 5.837], [2.537, 8.238, 8.198], [7.576, 2.574, 9.685], [1.362, 2.436, 5.604], [8.472, 8.449, 11.956], [4.457, 0.487, 10.568], [9.0, 10.304, 5.27], [7.914, 6.941, 9.961], [5.268, 10.115, 8.372], [1.043, 3.939, 8.025], [8.203, 4.44, 5.486], [8.801, 9.23, 9.24], [5.749, 6.279, 11.177], [0.676, 2.336, 11.71], [0.944, 9.081, 9.933], [4.459, 1.349, 6.49], [10.318, 10.329, 11.937], [0.972, 0.906, 5.213], [4.287, 8.277, 10.171], [0.024, 10.211, 5.792], [1.66, 4.904, 11.682], [4.045, 9.175, 6.26], [4.646, 2.074, 10.776], [6.815, 3.069, 7.269], [0.403, 8.743, 5.27], [2.076, 5.134, 7.63], [9.358, 0.05, 8.481], [3.682, 5.298, 7.852], [0.218, 3.483, 5.077], [10.279, 6.094, 5.388], [7.656, 1.917, 5.15], [4.233, 6.718, 10.747], [6.742, 9.552, 14.008], [7.655, 4.508, 11.361], [3.246, 2.764, 11.255], [0.621, 7.326, 6.01], [3.838, 5.687, 9.471], [5.981, 2.413, 11.779], [5.099, 9.647, 9.911], [6.574, 9.361, 10.513], [2.228, 7.192, 5.8], [0.995, 9.245, 11.551], [4.264, 2.882, 5.961], [7.805, 0.562, 6.015], [8.265, 0.832, 7.56], [10.009, 1.284, 11.286], [5.061, 2.747, 9.36], [6.566, 4.926, 9.029], [6.435, 10.212, 6.011], [4.238, 3.925, 7.218], [0.665, 6.223, 11.458], [4.31, 6.599, 7.099], [0.85, 6.546, 9.87], [3.308, 7.849, 6.809], [1.739, 3.409, 11.075], [1.116, 7.824, 8.886], [9.853, 1.07, 9.681], [7.058, 3.302, 5.698], [7.94, 8.502, 10.418], [3.405, 6.699, 12.103], [5.545, 3.432, 5.082], [0.199, 7.421, 7.595], [8.596, 1.908, 11.964], [9.396, 7.282, 20.317], [9.786, 3.702, 16.009], [4.234, 3.743, 22.397], [0.352, 3.746, 23.872], [5.303, 9.036, 19.753], [2.976, 9.245, 16.523], [5.649, 5.498, 21.914], [3.12, 5.493, 22.109], [2.794, 0.242, 23.92], [5.32, 2.761, 15.297], [6.897, 1.992, 23.498], [0.09, 5.769, 19.645], [8.371, 5.494, 22.11], [6.898, 8.992, 23.498], [1.884, 2.302, 19.424], [7.355, 2.9, 18.986], [4.696, 3.607, 20.249], [8.043, 7.242, 23.922], [5.603, 3.746, 23.87], [5.646, 1.996, 21.912], [0.229, 7.477, 16.95], [1.649, 8.991, 23.499], [7.395, 3.674, 13.999], [9.84, 3.814, 20.157], [1.648, 5.492, 23.5], [4.235, 7.244, 22.399], [6.861, 7.732, 19.445], [9.84, 5.777, 12.196], [1.648, 1.992, 23.498], [0.352, 0.246, 23.871], [2.7, 1.616, 14.656], [9.485, 3.743, 22.398], [9.484, 7.245, 22.398], [0.352, 7.248, 23.874], [0.398, 1.997, 21.914], [7.88, 1.304, 16.054], [9.568, 0.201, 20.269], [8.544, 9.002, 19.569], [3.078, 6.822, 18.589], [3.121, 8.992, 22.11], [2.032, 5.112, 19.298], [1.1, 2.932, 15.48], [8.044, 0.242, 23.92], [0.964, 9.42, 16.557], [9.746, 0.085, 16.309], [6.881, 10.395, 19.472], [2.793, 7.24, 23.922], [3.12, 1.995, 22.109], [2.731, 0.6, 17.335], [8.37, 8.994, 22.11], [0.027, 1.968, 19.755], [2.794, 3.742, 23.923], [4.098, 8.66, 18.134], [9.484, 0.244, 22.396], [2.674, 3.25, 16.787], [3.232, 3.594, 18.804], [4.463, 0.306, 20.283], [4.233, 0.244, 22.397], [5.602, 0.248, 23.87], [0.399, 5.498, 21.915], [8.37, 1.994, 22.108], [5.602, 7.246, 23.873], [8.304, 2.914, 17.154], [0.398, 8.996, 21.914], [2.297, 10.043, 12.132], [7.008, 4.551, 16.737], [6.899, 5.492, 23.499], [5.649, 8.996, 21.915], [4.354, 7.18, 20.243], [0.253, 6.738, 15.128], [8.044, 3.742, 23.922], [5.911, 1.779, 19.796], [4.829, 0.543, 13.084], [8.018, 8.32, 13.824], [9.523, 5.185, 14.237], [3.928, 1.674, 16.442], [9.82, 5.898, 17.864], [7.623, 6.556, 14.405], [1.185, 7.442, 18.885], [2.463, 7.184, 16.634], [6.131, 4.542, 15.09], [2.599, 6.398, 14.129], [9.841, 1.637, 17.848], [9.238, 8.92, 17.743], [4.414, 5.332, 18.22], [0.964, 7.734, 12.192], [4.536, 0.043, 15.66], [3.015, 8.814, 14.503], [4.805, 2.169, 18.081], [9.216, 9.133, 14.968], [6.019, 5.582, 19.652], [0.129, 1.24, 15.054], [3.248, 0.05, 13.683], [1.308, 4.408, 14.282], [4.624, 5.536, 14.71], [6.632, 1.344, 14.133]]}, "structure_after_r2SCAN": {"cell_angstrom": [10.5, 10.5, 29.0], "elements": "O Si Si O O Si Si O O Si O O Si O O O O O Si O O O O O O O O O Si O O Si O O O Si Si O O O Si O O O Si O O Si O O Si Si Si O Si O O O O Si O O Si Si Si O Si Si O O O O O O Hf O Hf Hf O O O O Hf Hf O Hf O O O O O O Hf Hf O O Hf Hf O O Hf O O Hf Hf O O O O Hf Hf O O Hf O O Hf O O O O O Hf O O Hf O Hf O Hf O O O O Hf O O O Hf O O O O Hf O Nb Eu Nb O O O O Nb Eu O O O O O O O O Eu O Nb O O Eu", "tags": "011101000001011010001111010101010000000011110111101000111001010111011001112211222121221112221211221122122221111211211122121212111222221211221121111111111111111111111111", "positions_angstrom": [[0.079, 10.281, 7.429], [7.384, 2.84, 11.503], [7.08, 5.627, 10.355], [1.145, 3.621, 9.584], [1.404, 2.57, 7.225], [6.471, 3.28, 8.809], [5.028, 10.358, 6.793], [2.867, 2.865, 5.115], [10.083, 4.404, 7.449], [9.795, 4.608, 5.837], [2.537, 8.238, 8.198], [7.463, 2.533, 9.854], [1.362, 2.436, 5.604], [8.614, 8.524, 11.851], [4.451, 0.511, 10.536], [9.0, 10.304, 5.27], [7.99, 6.891, 9.928], [5.268, 10.115, 8.372], [1.043, 3.939, 8.025], [8.203, 4.44, 5.486], [8.838, 9.197, 9.173], [5.828, 6.281, 11.134], [0.366, 2.501, 11.738], [0.917, 9.083, 9.887], [4.459, 1.349, 6.49], [10.514, 10.384, 11.944], [0.972, 0.906, 5.213], [4.303, 8.271, 10.224], [0.024, 10.211, 5.792], [1.329, 4.88, 11.862], [4.045, 9.175, 6.26], [4.555, 2.119, 10.724], [6.815, 3.069, 7.269], [0.403, 8.743, 5.27], [2.076, 5.134, 7.63], [9.358, 0.05, 8.481], [3.682, 5.298, 7.852], [0.218, 3.483, 5.077], [10.279, 6.094, 5.388], [7.656, 1.917, 5.15], [4.304, 6.673, 10.688], [7.188, 8.582, 13.983], [7.714, 4.473, 11.336], [3.092, 2.76, 11.194], [0.621, 7.326, 6.01], [3.889, 5.659, 9.44], [5.772, 2.467, 11.803], [5.127, 9.648, 9.911], [6.62, 9.297, 10.392], [2.228, 7.192, 5.8], [1.094, 9.257, 11.493], [4.264, 2.882, 5.961], [7.805, 0.562, 6.015], [8.265, 0.832, 7.56], [9.93, 1.219, 11.246], [4.992, 2.775, 9.311], [6.593, 4.887, 9.003], [6.435, 10.212, 6.011], [4.238, 3.925, 7.218], [0.596, 6.363, 11.481], [4.31, 6.599, 7.099], [0.854, 6.549, 9.89], [3.308, 7.849, 6.809], [1.599, 3.423, 11.108], [1.114, 7.823, 8.873], [9.899, 1.065, 9.644], [7.058, 3.302, 5.698], [7.999, 8.468, 10.362], [3.404, 6.431, 11.97], [5.545, 3.432, 5.082], [0.199, 7.421, 7.595], [8.416, 1.489, 11.856], [9.956, 6.497, 19.948], [10.251, 2.909, 15.56], [4.785, 2.959, 22.013], [0.903, 2.962, 23.488], [5.866, 8.242, 19.388], [3.519, 8.609, 16.242], [6.2, 4.714, 21.53], [3.671, 4.709, 21.725], [3.345, -0.542, 23.536], [6.004, 2.1, 15.05], [7.448, 1.208, 23.114], [0.688, 4.991, 19.322], [8.922, 4.71, 21.726], [7.449, 8.208, 23.114], [2.43, 1.56, 19.096], [7.882, 2.155, 18.674], [5.236, 2.83, 19.907], [8.594, 6.458, 23.537], [6.154, 2.962, 23.486], [6.198, 1.212, 21.528], [0.777, 6.716, 16.684], [2.2, 8.207, 23.115], [7.742, 3.137, 13.335], [10.402, 3.039, 19.794], [2.199, 4.708, 23.116], [4.786, 6.46, 22.015], [7.423, 6.966, 19.082], [9.711, 6.028, 12.225], [2.199, 1.208, 23.114], [0.904, -0.538, 23.487], [3.346, 1.109, 14.291], [10.036, 2.959, 22.014], [10.036, 6.461, 22.014], [0.903, 6.464, 23.49], [0.949, 1.213, 21.53], [8.484, 0.528, 15.759], [10.113, -0.571, 19.895], [9.078, 8.217, 19.253], [3.656, 6.065, 18.237], [3.672, 8.208, 21.726], [2.612, 4.373, 18.964], [1.638, 2.136, 15.239], [8.595, -0.542, 23.536], [1.499, 8.654, 16.336], [10.316, -0.71, 16.035], [7.432, 9.625, 19.12], [3.344, 6.456, 23.538], [3.671, 1.211, 21.724], [3.245, -0.05, 16.904], [8.921, 8.21, 21.726], [0.587, 1.202, 19.426], [3.345, 2.958, 23.539], [4.667, 7.906, 17.762], [10.035, -0.54, 22.012], [3.194, 2.595, 16.501], [3.77, 2.84, 18.488], [5.026, -0.485, 19.916], [4.784, -0.54, 22.013], [6.153, -0.537, 23.486], [0.95, 4.714, 21.531], [8.921, 1.21, 21.724], [6.153, 6.462, 23.489], [8.865, 2.142, 16.842], [0.95, 8.212, 21.53], [2.535, 9.861, 11.935], [7.614, 3.77, 16.459], [7.45, 4.708, 23.115], [6.2, 8.212, 21.531], [4.853, 6.462, 19.881], [0.774, 5.922, 14.84], [8.595, 2.958, 23.538], [6.442, 0.975, 19.454], [5.385, -0.339, 12.693], [8.527, 7.467, 13.584], [10.137, 4.353, 13.752], [4.561, 1.091, 16.039], [10.408, 5.089, 17.548], [8.034, 5.669, 14.331], [1.749, 6.664, 18.564], [2.968, 6.48, 16.314], [6.794, 4.071, 14.736], [3.01, 5.678, 14.021], [10.446, 0.931, 17.492], [9.794, 8.146, 17.441], [4.964, 4.572, 17.85], [0.993, 7.786, 12.17], [5.145, -0.598, 15.308], [3.432, 8.255, 14.236], [5.346, 1.44, 17.789], [9.723, 8.344, 14.713], [6.702, 4.669, 19.174], [0.8, 0.399, 14.804], [3.739, -0.568, 13.361], [1.891, 3.556, 13.987], [5.138, 4.848, 14.493], [7.135, 0.4, 13.893]]}, "run_times": ["melt and quench of 2 cells with the learned potential PET-MAD, 64 runs (168 atoms): 2,501 to 6,194 s each on 4 vCPUs (AMD EPYC, Intel Xeon).", "r²SCAN relaxation in VASP, 128 runs (168 atoms): 1,434 to 18,487 s each on 16 vCPUs (AMD EPYC, Intel Xeon).", "HSE06 single point in VASP, 4 runs (168 atoms): 1,682 to 2,807 s each on 16 vCPUs (AMD EPYC, Intel Xeon)."]}